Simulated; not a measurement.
{"formula": "Cd3ZnSe4", "space_group": "P-43m", "property": "vacancy", "of": {"defect": "Zn vacancy", "charge": 0}, "method": {"name": "r²SCAN+rVV10 supercell, relaxed in a fixed cell", "program": "dft", "known_error": "In 25 pure metals the vacancy's energy was 0.3 eV from the measured one on average and up to 1.1 eV off, and five vacancies other than O's in compounds with a gap were 0.2 to 1.1 eV too low; no alloy or metallic compound was checked, and of magnetic compounds only two oxides, whose O vacancies were 0.3 and 0.9 eV too high."}, "notes": ["It is in a supercell of 64 atoms that repeats every 12.0 Å.", "In the compound the chemical potential of Zn is at most its element's, and wherever it is lower, the vacancy costs less by as much.", "A hybrid might put the form with bonded anions lowest, since a functional without exact exchange favours holes that are spread out. HSE with 34.5% exact exchange and spin–orbit coupling puts the Te–Te pair of CdTe's Cd vacancy 0.52 eV under the tetrahedral form (Kavanagh et al., arXiv:2103.00984).", "This functional tends to spread holes that may really be localised, with a distortion and a deep level, and no starting structure was made to localise a single one.", "Only the neutral defect was calculated, though in a crystal with a gap a charged one may cost less.", "The remaining notes are on the crystal's structure and ground state.", "The gap in r²SCAN+rVV10 is typically 20 to 30% too narrow, by our tests."], "caution": "Some of these results are doubtful; see the notes after them.", "structure": {"cell": {"a": 5.984}, "sites": [["Cd", "3c", 0, 0.5, 0.5], ["Zn", "1a", 0, 0, 0], ["Se", "4e", 0.2376, 0.2376, 0.2376]], "relaxed_in": "r²SCAN+rVV10", "starting_structure": "a calculated one from the Materials Project"}, "values": {"formation_energy_with_its_atom_put_in_its_element_eV": 3.82, "the_same_with_no_atom_moved_eV": 4.05, "element_as": "hcp Zn (space group P6_3/mmc)", "change_of_net_moment_muB": 0.0}, "ground_state": {"method": "r²SCAN+rVV10", "program": "dft", "energy_above_hull_meV_per_atom": 9, "magnetic_order": "none"}, "notes_on_the_results": {"notes": ["The energy with no atom moved is rough, since it adds the gain by relaxing as found on the relaxation's coarser k-points.", "Relaxing moves the nearest atoms: 4 Se by 0.14 Å inwards.", "The crystal's gap in r²SCAN+rVV10 is 1.17 eV, and the vacancy leaves 2.0 holes in the valence band or near it. Electrons or holes crowd the band of so small a cell, and an estimate of that, 0.04 eV, has been taken off the energy.", "The final run's finer k-points raised the vacancy's energy by 0.08 eV, which is included. A learned potential (PET-OMat) gave DFT its first guess, and found no other low minimum by pushing the atoms around this vacancy. A further starting structure for DFT had a new bond between two of the vacancy's anions. That gave no clearly lower form. Also relaxed: the same site from a starting structure with bonded anions, 0.23 eV higher (its largest move is Se's 0.80 Å and its shortest new contact is Se–Se at 2.42 Å)."]}, "run_times": {"this_property": ["The learned potential PET-OMat, relaxations of a supercell with a vacancy (63 atoms, 1 defect position): 28 s on 16 vCPUs (AMD EPYC).", "r²SCAN+rVV10 relaxation in a fixed cell, 3 runs (4 k-points): from 29 s (63 atoms, 4 steps) to 51 s (63 atoms, 6 steps) on 16 vCPUs (AMD EPYC), summing to 1.9 min.", "r²SCAN+rVV10 single point, 5 runs (63 atoms): from 43 s to 51 s (both of those: 4 k-points, spin-polarised) on 16 vCPUs (AMD EPYC), summing to 3.9 min.", "r²SCAN+rVV10 single point, 3 runs: from 4 s (8 atoms, 32 k-points) to 48 s (63 atoms, 4 k-points) on 4 vCPUs, summing to 61 s.", "Together these used 1.7 vCPU-hours.", "Its runs, timed or not, include those on the perfect crystal, but not any shared ones behind its element's energy."]}}